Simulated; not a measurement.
{"formula": "CaPdZn", "space_group": "Pnma", "property": "relaxed structure and formation energy", "method": {"name": "r²SCAN", "program": "dft", "known_error": "On alloys and other crystals with few anions or none in our tests, it missed measured formation enthalpies by 0.05 eV per atom and volumes by 1.5% on average. Its competing phases and elements may have used any of our builds. Put on one zero, their energies agreed within 0.13 meV per atom in nine of ten, but about one magnetic run in fifty ended in another state."}, "notes": ["A learned potential took the relaxation's first steps, and DFT finished it. No distortion of lower symmetry was looked for, except any that an order of spins or orbitals brings, so the crystal may be unstable against one.", "The hull is built from a list of measured and predicted phases of these elements, in the same method. Most of those were relaxed by a learned potential and then loosely by DFT, which in a few left the potential's cell as it was.", "In our tests the cohesive energies of 22 transition metals missed by 0.4 eV per atom on average, and a compound carries its elements' errors in proportion.", "The states at the Fermi level are averaged over about 0.1 eV.", "The formation energy is relative to fcc Ca, fcc Pd (ferromagnetic in r²SCAN, unlike the real metal; the moments lower that metal by about 10 meV per Pd atom) and hcp Zn.", "Our list of phases has no other structure of this formula, so none was compared.", "The relaxed crystal is itself among the listed phases, one from the Materials Project."], "structure": {"cell": {"a": 7.127, "b": 4.401, "c": 7.628}, "sites": [["Ca", "4c", 0.0099, 0.25, 0.1935], ["Pd", "4c", 0.2975, 0.25, 0.9012], ["Zn", "4c", 0.1698, 0.25, 0.5801]], "relaxed_in": "r²SCAN", "before_relaxation": {"source": "a calculated one from the Materials Project", "space_group": "Pnma", "cell": {"a": 7.142, "b": 4.35, "c": 7.735}, "sites": [["Ca", "4c", 0.0113, 0.25, 0.1923], ["Pd", "4c", 0.2942, 0.25, 0.8978], ["Zn", "4c", 0.167, 0.25, 0.5782]]}}, "values": {"formation_energy_eV_per_atom": -0.643, "energy_above_hull_meV_per_atom": 0, "cohesive_energy_eV_per_atom": 3.2, "band_gap_eV": 0.0, "states_at_fermi_level_per_eV_per_atom": 0.35, "unenhanced_sommerfeld_coefficient_mJ_per_K2_per_mol_of_atoms": 0.82, "density_g_per_cm3": 5.88, "volume_Å3_per_atom": 19.94, "magnetic_order": "none", "dimensions_of_bonding": 3, "is_polar": false, "nearest_neighbours_Å": {"Pd–Zn": 2.6, "Ca–Pd": 3.03}, "neighbours": {"Ca": "6 Pd at 3.03 to 3.44 Å, 6 Zn at 3.08 to 3.29 Å and 4 Ca (2 at 3.67 and 2 at 3.69 Å)", "Pd": "4 Zn (2 at 2.60, 1 at 2.61 and 1 at 2.66 Å) and 6 Ca at 3.03 to 3.44 Å", "Zn": "4 Pd (2 at 2.60, 1 at 2.61 and 1 at 2.66 Å) and 6 Ca at 3.08 to 3.29 Å"}, "shortest_distances_of_other_pairs_Å": {"Zn–Zn": 3.49, "Pd–Pd": 3.93}, "lowest_mixture_of_other_formulas": [{"formula": "Ca2Pd2Zn", "space_group": "Immm", "share_of_atoms": 0.625, "formation_energy_eV_per_atom": -0.701, "structure_is_by_analogy": true}, {"formula": "CaPd2Zn3", "space_group": "P6/mmm", "share_of_atoms": 0.25, "formation_energy_eV_per_atom": -0.596, "structure_is_by_analogy": true}, {"formula": "CaZn2", "space_group": "Imma", "share_of_atoms": 0.125, "formation_energy_eV_per_atom": -0.318, "structure_is_from": "the Materials Project"}], "energy_above_that_mixture_meV_per_atom": -16}, "notes_on_the_results": {"notes": ["No lower state came from starting with parallel spins."]}, "run_times": {"relaxation_and_ground_state": ["The learned potential PET-MAD, first guess at the structure, which DFT may not use (12 atoms): 11 s on 4 vCPUs (Intel Xeon).", "r²SCAN single point, 4 runs (12 atoms): from 12 s (144 k-points, light settings) to 26 s (144 k-points, spin-polarised, light settings) on 4 vCPUs (AMD EPYC), summing to 84 s.", "r²SCAN single point (12 atoms, 400 k-points): 12 s on 16 vCPUs (AMD EPYC).", "r²SCAN relaxation, 2 runs (12 atoms): 10 s (400 k-points, 4 steps) and 17 s (168 k-points, 6 steps) on 16 vCPUs (AMD EPYC).", "r²SCAN single point with band energies (12 atoms, 180 k-points, bands at 198 k-points): 13 s on 16 vCPUs (AMD EPYC).", "Together these used 20 vCPU-minutes."]}}